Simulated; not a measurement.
{"formula": "KPdCl3", "space_group": "C2/m", "property": "refractive index and optical absorption", "method": {"name": "r²SCAN+rVV10 by independent particles, moved to HSE06's gap, without excitons, local fields, phonons or spin–orbit coupling", "program": "dft", "known_error": "In our tests on 54 crystals with direct gaps over 1.2 eV, it missed the refractive index measured below the gap by 3% on average, while Abbe numbers were about a quarter too high, and absorption near the edge was often only half the measured."}, "notes": ["If this gap lies between the filled and the empty d levels of Pd, excitations within that shell can absorb light far below it.", "The onsets share the error of HSE06's gap. We have no test on such crystals, and in our tests on nine compounds of Pd, Pt or Ir without moments, none an oxide, fluoride or chloride, HSE06 missed the measured gap by 0.3 eV on average, either way.", "Coordinates of k are in the reciprocal axes of the conventional cell.", "The remaining notes are on the crystal's structure and ground state.", "In our tests on compounds of Rh, Ir, Pd, Pt or Au with oxygen or a halogen, the gap in r²SCAN+rVV10 was typically 30 to 50% narrower than HSE06's, which may itself be too wide."], "structure": {"cell": {"a": 11.404, "b": 10.179, "c": 5.052, "beta": 101.85}, "sites": [["K", "4i", 0.1335, 0, 0.7877], ["Pd", "4g", 0, 0.3339, 0], ["Cl", "4i", 0.3982, 0, 0.7302], ["Cl", "8j", 0.1124, 0.1784, 0.2659]], "relaxed_in": "r²SCAN+rVV10", "starting_structure": "a calculated one from the Alexandria database"}, "values": {"refractive_index_at_long_wavelengths": 1.79, "electronic_permittivity": 3.19, "refractive_index_at_589_nm": 1.84, "refractive_index_at_589_nm_by_polarisation": {"at 36° from a": 1.59, "at 48° from c": 1.92, "along b": 1.98}, "birefringence_at_long_wavelengths": 0.332, "birefringence_at_589_nm": 0.386, "abbe_number": 20, "onset_of_direct_absorption_at_1_per_μm_eV": 3.47, "onset_above_band_gap_eV": 0.41, "onset_of_direct_absorption_at_10_per_μm_eV": 4.35, "direct_absorption_at_589_nm_per_μm": 0, "efficiency_of_an_ideal_solar_cell_0.5_μm_thick_by_direct_absorption_percent": 1.6}, "ground_state": {"method": "r²SCAN+rVV10", "program": "dft", "energy_above_hull_meV_per_atom": 76, "magnetic_order": "none"}, "notes_on_the_results": {"notes": ["Every transition is moved up by 1.43 eV, which makes the least direct gap 3.13 eV, as in HSE06. The band gap in HSE06 is 3.07 eV, and without phonons nothing is absorbed between the two.", "The transition across r²SCAN+rVV10's least direct gap, at the zone-boundary point k = (1, 0, −0.5), is forbidden or nearly so: its Kane energy 2|p|²/m is under 0.01 eV. The first transition at that point whose mean Kane energy is 1 eV or more lies 1.94 eV higher.", "Direct absorption that is under 1 per μm, but can still matter in a thick piece, begins at the least direct gap of 3.13 eV.", "Some polarisation reaches 1 per μm at 3.32 eV, and at 3.62 eV all of them do, a spread of 0.30 eV. The first polarisation lies at 45° from a and the last at 31° from a, 76° apart.", "Up to 10 eV, the mean ε₂, smoothed by 0.1 eV, has 6 peaks, of which the lowest in energy and the most prominent are 0.52 at 3.9 eV, 4.1 at 5.4 eV, 3.6 at 6.7 eV and 2.8 at 8.1 eV.", "Sunlight (AM1.5G) offers 1.5 mA/cm² above the band gap of 3.07 eV, of which a film 500 nm thick on a mirror, with no reflection at its front, absorbs 0.6 by direct transitions. With only the radiative loss of a perfect absorber with that gap, a film's efficiency would be 1.6%.", "The remaining notes are on the crystal's structure and ground state.", "Another structure of this formula, one built by analogy in space group Ibam, lies 30 meV per atom below the crystal."]}, "run_times": {"this_property": ["HSE06 single point with band energies (10 atoms, 36 k-points, bands at 6 k-points): 24 s on 16 vCPUs (Intel Xeon).", "r²SCAN+rVV10 single point with independent-particle optics (10 atoms, 64 k-points, 110 bands, k·p interpolation between the k-points): 39 s on 4 vCPUs (Intel Xeon).", "r²SCAN+rVV10 single point with independent-particle optics (10 atoms, 64 k-points, 1 k-point for the optics, 29 empty bands): 40 s on 4 vCPUs (Intel Xeon).", "Together these used 12 vCPU-minutes."]}}